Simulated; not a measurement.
{"formula": "BiGeTe3", "space_group": "C2/m", "property": "lattice thermal conductivity", "of": {"temperature_K": 300}, "method": {"name": "the phonons' Boltzmann equation with three-phonon, four-phonon and isotope scattering but none by electrons, and wave-like tunnelling between branches, on forces from r²SCAN+rVV10", "program": "The DFT code, phono3py 4.13 and FourPhonon 1.3, with our own scripts for the force constants", "known_error": "In our test of r²SCAN near 300 K on 7 crystals with such strongly damped phonons, it was typically a factor of 1.4 from the measured value, and mostly too low. None of those was a metal or a magnet, or held hydrogen."}, "notes": ["The crystal is taken as perfectly ordered, and any mixing of its elements on one kind of site, as in a solid solution, would usually lower the conductivity, and greatly if their masses differ widely.", "The conductivity is a mean over directions, for the perfect lattice as it is at 0 K, whether or not that survives to this temperature.", "The force constants were fitted to the forces in 142 randomly displaced supercells, without the long-range forces of Born charges, which need a gap.", "The strongest bonds set the cubic forces' share, which says little of a loosely held atom.", "The carriers' medians are weighted by the heat that each mode carries, and that of the free path needn't be the product of the other two. These medians follow whichever modes still carry the heat, so more scattering can raise them.", "The carriers' speed along a direction is only its part that way, and the figures that name no direction are of the mean.", "Branches are counted from the lowest at each wavevector.", "The phonons' mesh has 990 wavevectors, and a listed mode's share of the heat is that of all its equivalent wavevectors together. The modes nearest Γ also stand for the longer waves that the mesh misses, so their shares, and those of the lowest frequencies, depend on the mesh.", "Tunnelling between branches is in the conductivity, and is left out of the shares of the heat and of the medians.", "An element's sites are numbered in the order in which the structure lists them.", "The heat capacity and the diffusivity too are the vibrations' alone.", "The supercells' electrons are smeared by 0.2 eV, which weakens any anomaly that comes from the Fermi surface.", "Wavevectors q are in the reciprocal axes of the conventional cell.", "The vibrations are calculated without spin–orbit coupling, which can shift them with such heavy atoms."], "caution": "Some of these results are doubtful; see the notes after them.", "values": {"conductivity_W_per_m_K": 1.1, "conductivity_by_axis_W_per_m_K": {"a": 0.43, "b": 1.2, "c": 1.7}, "isotopically_pure_conductivity_W_per_m_K": 1.1, "conductivity_in_100_nm_grains_W_per_m_K": 0.96, "conductivity_by_axis_within_one_100_nm_grain_W_per_m_K": {"a": 0.35, "b": 1.0, "c": 1.5}, "frequency_below_which_heat_is_carried_in_100_nm_grains_cm-1": {"50%": 39, "90%": 114}, "percent_of_heat_by_the_lowest_three_branches_in_100_nm_grains": 42, "lattice_thermal_diffusivity_mm2_per_s": 0.87, "isochoric_heat_capacity_MJ_per_m3_K": 1.27, "heat_carriers": {"median_free_path_nm": 7.6, "median_speed_km_per_s": 1.3, "median_lifetime_ps": 6.2, "percent_of_heat_capacity_that_carries_half_the_heat": 4.2}, "heat_carriers_along_the_best_direction": {"median_speed_km_per_s": 1.2, "median_lifetime_ps": 5.1, "percent_of_heat_capacity_that_carries_half_the_heat": 3.8}, "heat_carriers_along_the_worst_direction": {"median_speed_km_per_s": 0.77, "median_lifetime_ps": 13, "percent_of_heat_capacity_that_carries_half_the_heat": 0.31}, "frequency_below_which_heat_is_carried_cm-1": {"50%": 35, "90%": 108}, "percent_of_heat_by_frequency_cm-1": {"0 to 20": 24, "20 to 40": 34, "40 to 60": 19, "60 to 80": 8, "80 to 100": 5, "100 to 120": 4, "120 to 140": 5, "over 140": 2}, "percent_of_heat_by_branch": {"1": 20, "2": 16, "3": 14, "4": 10, "5": 5, "6": 3, "7 to 30": 33}, "modes_that_carry_the_most_heat": [{"branch": 2, "at": "q = (0, 0, 1/11)", "equivalent_wavevectors": 2, "frequency_cm-1": 6, "speed_km_per_s": 1.3, "lifetime_ps": 180, "percent_of_heat": 1.6}, {"branch": 1, "at": "q = (0, 1/15, 0)", "equivalent_wavevectors": 2, "frequency_cm-1": 7, "speed_km_per_s": 1.3, "lifetime_ps": 160, "percent_of_heat": 1.5}, {"branch": 1, "at": "q = (0, 0, 1/11)", "equivalent_wavevectors": 2, "frequency_cm-1": 6, "speed_km_per_s": 1.3, "lifetime_ps": 150, "percent_of_heat": 1.4}, {"branch": 3, "at": "q = (0, 1/15, 0)", "equivalent_wavevectors": 2, "frequency_cm-1": 14, "speed_km_per_s": 2.8, "lifetime_ps": 31, "percent_of_heat": 1.3}, {"branch": 3, "at": "q = (1/3, 0, 0)", "equivalent_wavevectors": 2, "frequency_cm-1": 12, "speed_km_per_s": 2.4, "lifetime_ps": 45, "percent_of_heat": 1.2}, {"branch": 1, "at": "q = (1/3, 1/15, 0)", "equivalent_wavevectors": 4, "frequency_cm-1": 8, "speed_km_per_s": 1.2, "lifetime_ps": 94, "percent_of_heat": 1.2}, {"branch": 1, "at": "q = (1/3, 0, 0)", "equivalent_wavevectors": 2, "frequency_cm-1": 4, "speed_km_per_s": 0.92, "lifetime_ps": 220, "percent_of_heat": 0.9}, {"branch": 2, "at": "q = (1/3, 1/15, 0)", "equivalent_wavevectors": 4, "frequency_cm-1": 10, "speed_km_per_s": 1.5, "lifetime_ps": 44, "percent_of_heat": 0.8}], "heat_capacity_weighted_anharmonic_linewidth_percent_of_frequency": 4.1, "cubic_forces_at_classical_thermal_displacements_percent_of_harmonic": 24, "four_phonon_percent_of_heat_carrying_phonons_scattering": 12, "tunnelling_percent_of_conductivity": 12}, "structure": {"cell": {"a": 24.239, "b": 4.328, "c": 6.132, "beta": 93.43}, "sites": [["Bi", "4i", 0.1145, 0, 0.1841], ["Ge", "4i", 0.3049, 0, 0.2999], ["Te", "4i", 0.1154, 0, 0.6958], ["Te", "4i", 0.2918, 0, 0.7552], ["Te", "4i", 0.4795, 0, 0.7852]], "relaxed_in": "r²SCAN+rVV10", "starting_structure": "a calculated one from the Alexandria database"}, "ground_state": {"method": "r²SCAN+rVV10", "program": "dft", "energy_above_hull_meV_per_atom": 86, "magnetic_order": "none"}, "notes_on_the_results": {"notes": ["In r²SCAN+rVV10 the crystal has no gap, or one of under 0.1 eV. Heat that electrons carry, which is most of a good metal's, is left out, and so is their scattering of phonons. In our test, InAs, InSb and black phosphorus, whose calculated gaps are under 0.1 eV, came within 13% of their measured conductivities. Cu, TiC and θ-TaN came within 15% of the lattice's part in published calculations that have that scattering, but W was 4 times as high. Al was about 2 to 3.5 times as high as published even without it. TiN, HfN, TaC and NbC, which were checked for their high values, were 4 to 9 times as high as published lattice parts.", "The conductivity would be 14% higher without four-phonon scattering, and 3% lower in the relaxation-time approximation.", "Our own correction for the longest sound waves, which phono3py's mesh samples poorly, gives 6% of the conductivity.", "The grains' walls are taken to scatter every phonon. The conductivity in grains includes 0.13 W/(m K) of tunnelling, which was calculated again with the walls' scattering added to the modes' widths. The values by axis within one grain include tunnelling.", "Tunnelling isn't calculated again for the mean values without four-phonon scattering and with one isotope of each element, but is held at 0.13 W/(m K).", "By the fitted force constants, the lowest optical mode at Γ is 20 cm⁻¹, moving the atoms mostly along c, with 51% of its kinetic energy on Bi and 40% on Te (25% on Te1); and the lowest mode of the waves that double the cell, at the zone-boundary point q = (1, 0, 0), is 10 cm⁻¹, moving the atoms mostly along c, with 52% of its kinetic energy on Te (27% on Te2 and 22% on Te1), 34% on Bi and 15% on Ge. Under 40 cm⁻¹ the fit can be off by tens of cm⁻¹, and can hide a weak instability. A mode can be low because its atoms are heavy, so these shares needn't show which atom is held most loosely.", "At 300 K its phonons are strongly damped. Heat then also shifts their frequencies, which is left out, and can change the value by a third or more.", "A separate calculation of its harmonic spectrum, by frozen waves, found no imaginary mode at its own wavevectors.", "The remaining notes are on the crystal's structure and ground state.", "The crystal lies 86 meV per atom above another structure of this formula, one built by analogy with a form of SnGeTe₃, in space group P-31m.", "The ground state's bands, in r²SCAN+rVV10, touch or overlap only slightly, and that functional can close a real gap.", "Spin–orbit coupling takes the ground state's density of states at the Fermi level from 0.05 to 0.08 per eV per atom."]}, "run_times": {"this_property": ["Drawing of randomly displaced supercells: 2 s on 4 vCPUs (AMD EPYC).", "r²SCAN+rVV10 single point, 146 runs: from 12 s (30 atoms, 24 k-points) to 2.4 min (50 atoms, 48 k-points) on 16 vCPUs, summing to 2.8 h.", "phono3py and FourPhonon, phonon Boltzmann transport with three-phonon scattering and randomly sampled four-phonon processes, after a fit of force constants to given forces (10 atoms, 990 three-phonon q-points): 5.0 min on 16 vCPUs (Intel Xeon).", "Together these used 46 vCPU-hours."]}}